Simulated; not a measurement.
{"material": "amorphous Bi₄₆W₄₀Te₁₄ oxide", "nominal_atomic_percent": {"Bi": 14.51, "O": 68.45, "Te": 4.42, "W": 12.62}, "how_its_cells_were_made": "The learned potential PET-MAD-S 1.6 cooled 6 melts of about 99 atoms (starting temperature 3900 to 4300 K) at 86 to 94 K/ps, with its pressure corrected to DFT's, to 45% of their starting temperature, and then to 300 K in a few ps. VASP, in r²SCAN+rVV10 without spin, then relaxed each glass's atoms and volume at 0 K. Springs kept the hot anions from pairing. So fast a quench leaves more disorder than a real glass has, and the composition may really crystallise or unmix.", "cell": "Number 1 of 6. One cell's values scatter about the glass's.", "atoms_in_the_cell": {"Bi": 14, "O": 68, "Te": 4, "W": 13}, "structure": {"method": "A learned potential's quench, last relaxed in r²SCAN+rVV10 by our DFT code.", "cubic_cell_side_angstrom": 11.774, "positions_angstrom": {"Bi": [[4.62, 11.47, 1.08], [11.04, 5.08, 9.06], [5.32, 6.34, 6.57], [0.77, 8.13, 6.4], [4.87, 3.39, 4.44], [6.78, 0.53, 9.63], [7.35, 5.52, 3.24], [2.13, 4.03, 6.64], [2.31, 7.77, 1.05], [1.55, 5.84, 3.65], [10.99, 1.16, 2.57], [3.85, 9.78, 9.72], [6.77, 9.94, 6.39], [7.89, 1.56, 6.0]], "O": [[2.38, 0.45, 0.64], [9.25, 5.08, 1.94], [1.89, 6.99, 10.76], [8.97, 2.36, 1.26], [2.6, 9.15, 5.79], [6.35, 5.18, 5.18], [7.4, 0.04, 7.44], [11.33, 4.1, 6.96], [6.54, 0.85, 0.87], [4.0, 1.78, 2.92], [6.27, 5.88, 0.61], [10.93, 2.14, 4.75], [4.94, 5.1, 2.83], [1.91, 4.88, 8.75], [4.14, 4.51, 6.54], [11.7, 3.5, 1.73], [10.46, 6.65, 6.85], [6.74, 3.38, 10.28], [1.27, 1.28, 3.12], [4.82, 10.8, 5.94], [5.5, 8.47, 10.57], [7.1, 2.87, 7.54], [6.18, 5.49, 8.43], [7.71, 10.43, 10.17], [9.77, 1.82, 7.21], [5.8, 9.64, 1.27], [0.95, 9.78, 1.72], [11.31, 4.93, 4.21], [0.53, 1.37, 7.74], [6.89, 7.6, 2.53], [6.81, 2.97, 3.12], [11.17, 10.98, 3.67], [4.18, 5.32, 10.66], [1.79, 6.07, 5.81], [8.83, 3.95, 5.35], [4.88, 11.34, 10.67], [1.44, 11.12, 10.05], [11.51, 0.09, 0.56], [7.56, 7.56, 6.81], [10.1, 8.87, 8.83], [4.84, 1.07, 8.21], [0.38, 8.31, 4.03], [10.78, 11.53, 9.26], [4.4, 7.35, 0.88], [2.77, 5.41, 1.27], [4.67, 3.41, 0.69], [8.94, 4.76, 8.88], [3.13, 1.89, 5.9], [9.63, 9.1, 5.61], [1.05, 8.54, 8.65], [2.38, 3.79, 3.87], [2.7, 11.49, 7.25], [5.94, 9.52, 8.27], [8.28, 0.55, 3.22], [11.27, 2.98, 9.52], [8.91, 6.69, 4.36], [10.67, 5.09, 11.22], [3.23, 7.72, 3.47], [3.84, 10.43, 3.33], [8.92, 1.59, 9.72], [5.43, 8.46, 5.0], [5.68, 1.5, 5.58], [11.68, 9.42, 11.03], [0.15, 10.38, 7.2], [2.86, 9.66, 11.76], [3.69, 7.19, 8.53], [7.73, 8.11, 11.63], [11.77, 6.42, 1.73]], "Te": [[1.01, 0.12, 6.47], [7.21, 8.69, 9.71], [11.2, 9.34, 2.81], [2.41, 2.53, 2.3]], "W": [[4.29, 0.7, 6.6], [2.94, 6.08, 9.66], [6.23, 7.93, 0.91], [7.58, 1.7, 2.08], [10.45, 1.51, 8.83], [9.14, 7.46, 5.94], [10.84, 4.98, 1.22], [11.55, 9.71, 9.26], [10.58, 3.78, 5.36], [4.59, 5.11, 1.01], [7.26, 4.12, 8.81], [3.83, 9.08, 4.45], [1.22, 10.99, 0.06]]}}, "density": {"method": "The volume that VASP's r²SCAN+rVV10 gave after the learned potential's quench.", "known_error": "It was 4% from the measured density (root mean square) in 45 oxide glasses and dense films.", "g_per_cm3": 7.03}, "thermal_conductivity": {"method": "Calculated by the harmonic theory of Allen and Feldman, in r²SCAN+rVV10 without spin, by our plane-wave PAW DFT code. That relaxed the cell's atoms again at its volume, to 0.003 eV/Å, and found its force constants by perturbation theory, at 500 eV and Γ. They were interpolated to 4×4×4 wavevectors, with the long-ranged forces of the Born charges. A mode's diffusivity sums its couplings to the others by the heat flux, and we gave that sum's delta function a Gaussian's standard deviation of 0.9 meV, which is four spacings of the lower half of the modes. The modes have Bose–Einstein statistics, and the structure is frozen at every temperature. Anharmonicity, the long free paths of sound waves, any electrons' heat and a film's interfaces are left out.", "known_error": "It usually reads low, and it failed its check on films. For about 55 bulk oxide glasses at room temperature, it gave a median 0.8 of the measured value, and 0.65 to 1.1 for eight in ten. About a quarter of those were measured as diffusivities, which we multiplied by our own heat capacities. For 19 oxide and nitride films the median was 0.8 too, but that range was 0.5 to 1.6, and it predicted the changes between one laboratory's films no better than assuming none. In–Zn and In–Ga–Zn oxides read 0.45 to 0.75, and no oxide of Hf or Zr could be checked. Other temperatures are nearly unchecked, and the cold values can be much lower still, as Si₃N₄'s was at 100 K.", "cautions": ["Some of these results are doubtful; see the notes after them."], "at_300_k_w_per_m_k": 0.43, "along_x_y_and_z_at_300_k_w_per_m_k": [0.408, 0.427, 0.454], "by_temperature_w_per_m_k": {"100 K": 0.275, "150 K": 0.336, "200 K": 0.377, "250 K": 0.407, "300 K": 0.43, "400 K": 0.46, "500 K": 0.478, "600 K": 0.489}, "notes_on_the_results": {"cautions": ["In this cell, some interpolated modes away from Γ are imaginary, and are left out."]}}, "dielectric_response": {"method": "Perturbation theory in r²SCAN+rVV10 by our DFT code, on a shifted 2×2×2 mesh, with the ions' part from the harmonic modes at Γ. One soft mode can dominate that part in a cell.", "known_error": "These weren't themselves checked against measurements. In 356 oxide cells both constants were a median 2% above those of a method in VASP, whose static constant erred by about 25% against measured oxides. That one was 1.6 to 1.8 times too high for five of nine films with much La or Zr, and only 0.4 to 0.6 of the four highest measured constants, those of Nb₂O₅, SrTa₂O₆, LaLuO₃ and a bismuth borate.", "electronic_dielectric_constant": 4.23, "static_dielectric_constant": 24.1, "mean_born_charges_e": {"Bi": 4.62, "O": -2.13, "Te": 3.67, "W": 5.06}}, "run_times": ["r²SCAN+rVV10 relaxation, perturbation theory with a field and Allen–Feldman sums in our DFT code (99 atoms): 953 s on 16 vCPUs (AMD EPYC)."]}